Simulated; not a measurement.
{"formula": "KZnAlF6", "space_group": "Pnma", "property": "spin–orbit splittings at the band edges", "method": {"name": "r²SCAN with spin–orbit coupling", "program": "dft", "known_error": "In our tests on 11 semiconductors with no atom heavier than tellurium, r²SCAN's split-off energies were typically 5% under the measured ones (in Carrier and Wei, arXiv:cond-mat/0403409), while its gaps are usually too narrow, and its spin splittings have had only one test against measurement (Sakano et al., arXiv:1205.3005)."}, "notes": ["The bands, and so the gap, were made self-consistent with spin–orbit coupling, with no atom moved.", "The crystal has an inversion, which with time reversal keeps every level twofold, so no band's spins are split.", "The remaining notes are on the crystal's structure and ground state.", "The gap of a halide in r²SCAN is typically 25 to 35% too narrow, by our tests."], "structure": {"cell": {"a": 6.815, "b": 7.013, "c": 9.671}, "sites": [["K", "4c", 0.0106, 0.25, 0.3814], ["Zn", "4c", 0.1921, 0.25, 0.7299], ["Al", "4a", 0, 0, 0], ["F", "4c", 0.0646, 0.25, 0.0181], ["F", "4c", 0.425, 0.25, 0.844], ["F", "8d", 0.1103, 0.5036, 0.8315], ["F", "8d", 0.2337, 0.5591, 0.075]], "relaxed_in": "r²SCAN", "starting_structure": "a calculated one from the Open Quantum Materials Database"}, "values": {"r²SCAN_gap_without_the_coupling_eV": 5.9, "r²SCAN_gap_with_the_coupling_eV": 5.89, "valence_top_at": "Γ", "conduction_bottom_at": "Γ", "valence_spin_splitting_meV": 0, "valence_spin_splitting_coefficient_α_eV_Å": 0, "conduction_spin_splitting_meV": 0, "conduction_spin_splitting_coefficient_α_eV_Å": 0}, "ground_state": {"method": "r²SCAN", "program": "dft", "energy_above_hull_meV_per_atom": 0, "magnetic_order": "none"}, "notes_on_the_results": {"notes": ["Without the coupling, neither edge is a threefold level that lies clear of the other bands, so no split-off energy is given.", "The remaining notes are on the crystal's structure and ground state.", "The crystal's relaxation began in space group P2_1/c with 36 atoms in the primitive cell, and ended within 0.03 Å of the higher symmetry of space group Pnma."]}, "run_times": {"this_property": ["r²SCAN+SOC single point with band energies (36 atoms, 24 k-points, with a search for the band edges over many further k-points): 29 s on 16 vCPUs (Intel Xeon)."]}}